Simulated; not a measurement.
{"formula": "Fe2Pd9Ag", "space_group": "P4/mmm", "property": "magnetic moments under pressure", "method": {"name": "r²SCAN, from cells of slightly less and more volume with the shape and atoms relaxed, at 0 K", "program": "dft", "known_error": "In our tests of r²SCAN on three strongly magnetic metals, the net moment's fall with pressure was within 12% of the measured one in two of them, but three times too small in YFe₂, and in 29 crystals whose d ln m/d ln V was 1 or more, another meta-GGA found no magnetic order in half, and typically differed by a factor of two in the rest."}, "notes": ["The remaining notes are on the crystal's structure and ground state.", "r²SCAN puts the magnetic metals Cr, Fe and Co too low in energy beside many of their compounds, so one that has been made can seem unstable, most of all where that element is among its competing phases.", "r²SCAN can give a metal moments that are too large, or that the real one lacks, and can choose the wrong order."], "structure": {"cell": {"a": 3.902, "c": 11.626}, "sites": [["Fe", "2g", 0, 0, 0.3324], ["Pd", "1c", 0.5, 0.5, 0], ["Pd", "2e", 0, 0.5, 0.5], ["Pd", "2h", 0.5, 0.5, 0.3379], ["Pd", "4i", 0, 0.5, 0.1764], ["Ag", "1a", 0, 0, 0]], "relaxed_in": "r²SCAN", "starting_structure": "a calculated one from the Alexandria database"}, "values": {"log_moment_slope_with_log_volume": 0.11, "hydrostatic_bulk_modulus_GPa": 174}, "ground_state": {"method": "r²SCAN", "program": "dft", "energy_above_hull_meV_per_atom": 18, "magnetic_order": "ferromagnetic"}, "notes_on_the_results": {"notes": ["With 2% less and more volume (steps of 0.02 in ln V), and the shape and atoms relaxed, in the same magnetic order, the pressure changes by +3.67 and −3.29 GPa, which is a bulk modulus of 174 GPa. Each 1% of volume changes a by 0.34% and c by 0.33%.", "The integral of the spin density's size, which is 0.90 μB per atom, changes by −0.23% when squeezed and by +0.20% when stretched, so d ln m/d ln V is 0.11. The net moment changes by −0.008 and +0.006 μB per formula unit."]}, "run_times": {"this_property": ["r²SCAN relaxation in a fixed cell, 7 runs (12 atoms, 486 k-points, spin-polarised): from 19 s (2 steps) to 49 s (3 steps) on 16 vCPUs, summing to 4.1 min."]}}